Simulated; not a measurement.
{"formula": "K2BiMoO4(PO4)", "space_group": "Ibca", "property": "large polarons", "method": {"name": "r²SCAN, by Fröhlich's model and Feynman's solution of it, from the band masses, the Born charges and the vibrations at Γ", "program": "dft", "known_error": "In our tests on six simple semiconductors and halides, the electrons' coupling lay within 20% of the value that follows from measurements in five (listed by Devreese, arXiv:cond-mat/0004497) and was half of it in CuCl (whose measured phonon we took from memory), and holes, edges of d or f bands and compounds of Pb, Bi or Po weren't tested."}, "notes": ["Spin–orbit coupling is left out. Where an edge is made of the levels of Bi, other than s levels, it can change that carrier's mass severalfold, and the other values change with the mass.", "Masses are in electron masses, at the polar phonons' energy from each band edge, and α is the Fröhlich coupling. The model leaves out short-range forces, which can trap a carrier whatever its α.", "Here k is in the reciprocal vectors of the cell that is given.", "The remaining notes are on the crystal's structure and ground state.", "With spin–orbit coupling a gap in r²SCAN is usually too narrow, so it needn't be nearer the real one than the gap without."], "caution": "Some of these results are doubtful; see the notes after them.", "structure": {"cell": {"a": 7.055, "b": 12.471, "c": 19.731}, "sites": [["K", "16f", 0.0329, 0.08, 0.1553], ["Bi", "8d", 0.25, 0.3292, 0], ["Mo", "8e", 0, 0.25, 0.3317], ["P", "8d", 0.25, 0.0724, 0], ["O", "16f", 0.0582, 0.1384, 0.7818], ["O", "16f", 0.0811, 0.15, 0.0114], ["O", "16f", 0.2032, 0.2188, 0.3825], ["O", "16f", 0.2227, 0.0005, 0.5619]], "relaxed_in": "r²SCAN", "starting_structure": "a calculated one from the Materials Project"}, "values": {"electron_frohlich_coupling": 8.19, "electron_polaron_binding_meV": null, "electron_polaron_mass_m_e": null, "hole_frohlich_coupling": null, "hole_polaron_binding_meV": null, "hole_polaron_mass_m_e": null, "mean_longitudinal_polar_phonon_meV": 42}, "ground_state": {"method": "r²SCAN", "program": "dft", "energy_above_hull_meV_per_atom": 0, "magnetic_order": "none"}, "notes_on_the_results": {"notes": ["ε∞ is 3.05 and ε₀ is 14.5, and 1/ε∞ − 1/ε₀, as a mean over directions, is 0.255. The longitudinal polar modes that screen most lie between 24 and 123 meV. One mean stands for them only roughly.", "Electrons, at the zone-boundary point k = (0, 0, 1): the conductivity mass is 2.6, and α uses ⟨√m⟩² = 2.7. Summed over the polar modes, α is 8.19, and with a mean phonon of 41 meV the length √(ħ/2mω) is 5.8 Å. The polaron is bound by 415 meV, and its mass is 150. The polaron's binding and mass count as no value, since so strongly coupled a carrier may well trap itself and hop, which a large polaron's model doesn't describe.", "Holes, at a point near k = (0.42, 0, 0): the conductivity mass is 0.81, and α uses ⟨√m⟩² = 11, over 2 bands. Summed over the polar modes, α is 16.17, and with a mean phonon of 41 meV the length √(ħ/2mω) is 2.9 Å. The polaron is bound by 1270 meV, and its mass is 15. With the band's anisotropy, the coupling is taken to add to the polaron's mass as α = 7.35 would in a round band. The bands' mixing, which is left out, would make the polaron heavier. By direction and band, the masses run from about 1.5 to 150 or more, so one mass stands for them only roughly. The polaron's binding and mass are unsure, since so strongly coupled a carrier may well trap itself and hop, which a large polaron's model doesn't describe. None of these numbers for the holes counts as a value, since in some directions their band turns back short of the energy at which its mass is fitted, which can make the conductivity mass several times too light.", "The remaining notes are on the crystal's structure and ground state.", "The ground state's band edges weren't searched for again with spin–orbit coupling, so its gap with that may be too wide.", "Without spin–orbit coupling, a wide gap in r²SCAN of an oxide of Bi is typically within about 10% of the measured edge of absorption."]}, "run_times": {"this_property": ["r²SCAN DFPT Γ-point phonons, permittivity and Born charges with their ground state (52 atoms, 16 k-points, further k-points of its own for the field's response): 4.2 min on 16 vCPUs (Intel Xeon).", "r²SCAN single point with band energies, 3 runs (52 atoms, 16 k-points): from 7 s (bands at 1 k-point) to 39 s (bands at 99 k-points) on 16 vCPUs (AMD EPYC), summing to 73 s.", "Together these used 86 vCPU-minutes."]}}